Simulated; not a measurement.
{"formula": "GdScO3", "space_group": "Pnma", "property": "core-level binding energy in X-ray photoemission", "of": {"line": "Sc 2p3/2"}, "method": {"name": "HSE06 without the valence electrons' spin–orbit coupling, with a core electron taken out of one atom in a supercell of 80 atoms, and the valence electrons relaxed (ΔSCF)", "program": "dft", "known_error": "In our tests without moments, this calculation in HSE06 missed 25 measured lines of B to Ti by 0.45 eV on average, mostly on the low side."}, "notes": ["The spins were started in the crystal's antiferromagnetic order.", "The hole leaves the supercell charged. The DFT code adds 0.41 eV for its periodic images, with the electrons' permittivity of 4.9 to 5.2 that it gives in PBEsol.", "Counted from the valence band's top, an energy tells as much of that top as of the atom's charge, and a spectrum that is counted from the Fermi level would lie higher.", "The energies are the calculation's own, with no measured line to set their scale. In the supercell, the DFT code's search for a lower state of the electrons was off. Satellites, vibrations and surfaces are left out.", "The remaining notes are on the crystal's structure and ground state.", "The gap in r²SCAN is typically 20 to 30% too narrow, by our tests.", "r²SCAN can choose the wrong magnetic order, or give one to a crystal that really has none."], "caution": "The crystal's structure or ground state is in some doubt; see the notes after the results.", "structure": {"cell": {"a": 5.75, "b": 7.944, "c": 5.479}, "sites": [["Gd", "4c", 0.0609, 0.25, 0.4819], ["Sc", "4a", 0, 0, 0], ["O", "4c", 0.4498, 0.25, 0.6221], ["O", "8d", 0.1953, 0.5638, 0.6929]], "relaxed_in": "r²SCAN", "starting_structure": "a measured one from the Crystallography Open Database"}, "values": {"binding_energy_from_the_valence_band_top_eV": 397.33, "counted_from": "the valence band's top"}, "ground_state": {"method": "r²SCAN", "program": "dft", "energy_above_hull_meV_per_atom": 0, "magnetic_order": "antiferromagnetic"}, "notes_on_the_results": {"notes": ["The same calculation in plain r²SCAN gives 400.30 eV. Part of that difference is the core's own, and alike in all of the element's crystals.", "The remaining notes are on the crystal's structure and ground state.", "Learned potentials relaxed some other structures of this formula and put them higher, and DFT didn't calculate them, so one may still be lower."]}, "run_times": {"this_property": ["HSE06 single point (20 atoms, 32 k-points, spin-polarised): 71 s on 16 vCPUs (AMD EPYC).", "PBEsol DFPT permittivity and Born charges with their ground state (20 atoms, 36 k-points, 144-point k-mesh for the field's response in a reduced basis, spin-polarised): 2.4 min on 16 vCPUs (AMD EPYC).", "pydefect, image-charge correction: 2 s on 4 vCPUs (AMD EPYC).", "HSE06 ΔSCF core-level binding energy from a ground state and a core-hole run (80 atoms, 8 k-points, spin-polarised): 73 min on 32 vCPUs (AMD EPYC).", "r²SCAN single point (20 atoms, 32 k-points, spin-polarised): 34 s on 4 vCPUs (AMD EPYC).", "r²SCAN ΔSCF core-level binding energy from a ground state and a core-hole run (80 atoms, 8 k-points, spin-polarised): 3.1 min on 16 vCPUs (AMD EPYC).", "Together these used 41 vCPU-hours."]}}